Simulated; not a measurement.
{"formula": "CoCO3", "space_group": "R-3c", "property": "relaxed structure and ground state", "method": {"name": "PBEsol", "program": "VASP 6.6.1", "in_general": "The crystal is relaxed with density functional theory in VASP, a plane-wave PAW code, using PBEsol, a GGA functional, with spin. DFT starts from a learned potential's guess (PET-MAD or PET-OMat) where that lies near the starting structure, and from the starting structure too where the guess goes far. A few collinear magnetic orders are tried wherever a moment survives, and the relaxation keeps the starting symmetry unless such an order lowers it. All this is at 0 K, for perfectly ordered crystals, without zero-point energy, spin–orbit coupling, a Hubbard U or long-range dispersion forces. VASP gives the energies, forces and stresses, and our own optimiser moves the atoms and the cell, with the stress corrected for the finite cutoff.", "caveats": ["The ground state's runs didn't search the filling of the open d or f shell, so a state of lower energy, perhaps with a gap, may have been missed."]}, "values": {"volume_Å3_per_atom": 9.0, "density_g_per_cm3": 4.39, "formation_energy_eV_per_atom": -1.127, "band_gap_eV": 0.07, "least_direct_gap_eV": 0.09, "magnetic_order": "antiferromagnetic", "net_spin_moment_μB_per_formula_unit": 0.0, "largest_atomic_spin_moment_μB": 2.43}, "structure": {"cell": {"a": 4.616, "c": 14.634}, "sites": [["Co", "6b", 0, 0, 0], ["C", "6a", 0, 0, 0.25], ["O", "18e", 0.2799, 0, 0.25]], "relaxed_in": "PBEsol", "starting_structure": "a measured one from the Crystallography Open Database", "before_relaxation": {"space_group": "R-3c", "cell": {"a": 4.662, "c": 14.963}, "sites": [["Co", "6b", 0, 0, 0], ["C", "6a", 0, 0, 0.25], ["O", "18e", 0.2766, 0, 0.25]]}}, "measured": ["Measured at an unlisted temperature: a = 4.662 Å and c = 14.963 Å (Pertlik, Acta Crystallographica C, 1986; COD 9007713). The relaxed volume is 4.1% smaller. In the measured cell, the relaxed fractional coordinates put every atom within 0.02 Å of its measured place."], "notes_on_the_results": {"notes": ["Relaxed CoCO₃: space group R-3c, 10 atoms in the primitive cell, 9.00 Å³ per atom, 4.39 g/cm³", "Neighbours: Co has 6 O at 2.07 Å [CoO₆ octahedron]. C has 3 O at 1.29 Å. O has 1 C at 1.29 Å and 2 Co at 2.07 Å. The shortest Co–Co distance is 3.61 Å.", "Formation energy: −1.127 eV per atom, from ferromagnetic hcp Co (space group P6_3/mmc), graphite (space group P6_3/mmc) and O₂ molecules.", "Magnetism: antiferromagnetic, with no net moment. Spins are opposed in 1/3 of the Co–Co pairs at 3.61 Å and in 2/3 at 4.62 Å. The spins form alternating (012) layers, 3.5 Å apart. The moments within atomic spheres, whose radii are about 0.4 of each atom's shortest bond and so grow with it, are Co ±2.43; O ±0.06 and 0.00 μB.", "This is the lowest state found from seven collinear starts. On the structure relaxed from parallel spins, rougher runs with fewer k-points give the states these energies in meV per Co, by the share of Co–Co pairs that are opposed: this order (1/3 at 3.62 Å and 2/3 at 4.62 Å), −18.0; all at 3.62 Å and none at 4.62 Å, −16.0; half at 3.62 Å and 2/3 at 4.62 Å, −13.7; 2/3 at 3.62 Å and 2/3 at 4.62 Å, −11.2; parallel, 0. With each relaxed and with the full k-points, this state lies 18.0 meV per Co below parallel spins. The list leaves out further states, from −8.7 up.", "This order strains the crystal by up to 0.6% and shifts atoms by up to 0.01 Å, which is averaged out in the structure above.", "Band gap (PBEsol): 0.07 eV, indirect. The least direct gap is 0.09 eV. That is in the zone of the magnetic cell, which is twice as large as the crystal's primitive cell and folds its bands."]}, "run_times": {"this_calculation": ["VASP, PBEsol single point, 7 runs (10 atoms): from 22 s (196 k-points, light settings) to 89 s (700 k-points, spin-polarised) on 16 vCPUs, summing to 5.8 min.", "VASP, PBEsol single point, 6 runs (20 atoms, spin-polarised): from 46 s (98 k-points, light settings) to 9.6 min (350 k-points) on 32 vCPUs, summing to 18 min.", "The learned potential PET-OMat, finite-difference Hessian to precondition DFT's relaxation, 2 runs: 9 s (10 atoms) and 13 s (20 atoms) on 4 vCPUs (AMD EPYC).", "VASP, PBEsol relaxation (10 atoms, 245 k-points, spin-polarised, 4 steps): 3.4 min on 16 vCPUs (AMD EPYC).", "VASP, PBEsol relaxation (20 atoms, 350 k-points, spin-polarised, 4 steps): 28 min on 32 vCPUs (AMD EPYC).", "VASP, PBEsol single point with band energies (20 atoms, 350 k-points, bands at 201 k-points, spin-polarised): 17 min on 32 vCPUs (AMD EPYC).", "Together these used 36 vCPU-hours."]}}